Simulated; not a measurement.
{"formula": "Cu2BeSnTe4", "space_group": "I-4", "property": "quasiparticle band gap", "method": {"name": "G₀W₀ from HSE06 with the DFT code's correction for the incomplete basis, without phonons or spin–orbit coupling, but for the values that name the coupling", "program": "The DFT code, with the basis correction from", "known_error": "In our tests on 40 compounds of Cu, G₀W₀ from HSE06 with the basis correction and the self-energy's diagonal alone missed 27 measured band gaps by 0.2 eV on average (by 5% in the median) and by 0.9 at worst, and was too wide in 20 and too narrow in 7. It lay from 0.15 eV above to 0.96 eV above the 13 measured optical gaps, which excitons can lower, and differed from them by 14% in the median. Spin–orbit coupling was included in 1 of those tests."}, "notes": ["For the gap with spin–orbit coupling, each band edge is moved as the coupling moves it in r²SCAN.", "Coordinates of k are in the reciprocal axes of the conventional cell.", "The remaining notes are on the crystal's structure and ground state.", "The ground state's two gaps alone don't show whether spin–orbit coupling has inverted the bands."], "values": {"band_gap_eV": 1.01, "gap_type": "indirect", "valence_top_at": "Γ", "conduction_bottom_at": "zone-boundary point k = (0.5, 0.5, 0)", "least_direct_gap_eV": 1.21, "least_direct_gap_at": "Γ", "numerical_error_eV": 0.25, "quasiparticle_weight_at_valence_top": 0.77, "quasiparticle_weight_at_conduction_bottom": 0.79, "gap_between_the_same_states_in_HSE06_eV": 0.76, "gap_between_the_same_states_with_bare_exchange_eV": 5.9, "band_gap_with_spin_orbit_eV": 0.85, "least_direct_gap_with_spin_orbit_eV": 1.02}, "structure": {"cell": {"a": 5.992, "c": 11.874}, "sites": [["Cu", "2a", 0, 0, 0], ["Cu", "2c", 0, 0.5, 0.25], ["Be", "2b", 0, 0, 0.5], ["Sn", "2d", 0, 0.5, 0.75], ["Te", "8g", 0.2251, 0.259, 0.3866]], "relaxed_in": "r²SCAN+rVV10", "starting_structure": "a calculated one, made by putting other elements into a structure from the Materials Project or the Crystallography Open Database and relaxing it with the learned potential PET-OMat"}, "ground_state": {"method": "r²SCAN+rVV10", "program": "dft", "energy_above_hull_meV_per_atom": 15, "band_gap_eV": 0.26, "band_gap_with_spin_orbit_eV": 0.09, "magnetic_order": "none"}, "notes_on_the_results": {"notes": ["On 64 k-points, with the screening and the empty bands cut off at 100 eV, G₀W₀'s gap is an unconverged 0.82 eV between the final edge states. Extrapolating the mesh, from 32 and 64 points, changes that by +0.03 eV. The DFT code's own correction for the incomplete basis, taken from two further runs on that finer mesh, one without it and one with it and with the program's own choice of bands and screening cutoff, changes it by +0.16 eV. The numerical error is about ±0.25 eV, mostly from the basis. The basis's share of that error isn't measured for this crystal, but is taken as 40% of the correction, and at least 0.25 eV.", "The compact d levels of Cu converge very slowly with the basis in GW, so where they form a band edge, the gap rests on the DFT code's correction for that basis, and may be off by a few tenths of an eV.", "With the coupling, r²SCAN's least direct gap is 0.30 eV. Its bands are taken not to be inverted, since the states on the gap's two sides don't exchange their weights on the elements.", "As is usual, this G₀W₀ takes only the self-energy's diagonal, and linearises the quasiparticle equation. The weights Z are from the runs without the basis correction.", "The DFT code gives the quasiparticle levels and their correction for the basis, and our own scripts extrapolate them in k-points and interpolate them onto a denser mesh of k-points."]}, "run_times": {"this_property": ["G₀W₀@HSE06 quasiparticle energies with their ground state, 2 runs (8 atoms, 543 bands, 100 eV screening cutoff): 41 s (32 k-points) and 64 s (4×4×4 k-mesh) on 16 vCPUs (AMD EPYC).", "r²SCAN+rVV10 single point with band energies, 2 runs (8 atoms, 128 k-points): 10 s (bands at 11 k-points) and 12 s (bands at 1 k-point) on 4 vCPUs (AMD EPYC).", "G₀W₀@HSE06 quasiparticle energies without the basis correction, with their ground state (8 atoms, 4×4×4 k-mesh, 543 bands, 100 eV screening cutoff): 3.5 min on 4 vCPUs (Intel Xeon).", "G₀W₀@HSE06 quasiparticle energies with the basis correction, with their ground state (8 atoms, 4×4×4 k-mesh, 338 bands, 100 eV screening cutoff): 3.0 min on 4 vCPUs (Intel Xeon).", "r²SCAN single point, 2 runs (8 atoms): 9 s (4×4×4 k-mesh) and 19 s (200 k-points) on 4 vCPUs (AMD EPYC).", "r²SCAN single point with band energies, 2 runs (8 atoms, 128 k-points): 17 s (bands at 8 k-points) and 34 s (bands at 97 k-points) on 4 vCPUs (AMD EPYC).", "r²SCAN+SOC single point with band energies, 2 runs (8 atoms, 75 k-points): 12 s (bands at 9 k-points) and 21 s (with a search for the band edges over many further k-points) on 16 vCPUs (AMD EPYC).", "r²SCAN single point with band energies, 2 runs (8 atoms): 9 s (75 k-points, bands at 9 k-points) and 11 s (128 k-points, bands at 1 k-point) on 4 vCPUs (AMD EPYC).", "Together these used 71 vCPU-minutes."]}}